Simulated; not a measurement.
{"formula": "Rb3PaS4", "space_group": "Cmmm", "property": "spin–orbit splittings at the band edges", "method": {"name": "r²SCAN with spin–orbit coupling", "program": "dft", "known_error": "In our tests on 11 semiconductors with no atom heavier than tellurium, r²SCAN's split-off energies were typically 5% under the measured ones (in Carrier and Wei, arXiv:cond-mat/0403409), while its gaps are usually too narrow, and its spin splittings have had only one test against measurement (Sakano et al., arXiv:1205.3005)."}, "notes": ["The bands, and so the gap, were made self-consistent with spin–orbit coupling, with no atom moved.", "The crystal has an inversion, which with time reversal keeps every level twofold, so no band's spins are split.", "Coordinates of k are in the reciprocal axes of the conventional cell.", "The remaining notes are on the crystal's structure and ground state.", "Few compounds of Pa have been made, so a missing competing phase is likelier than usual.", "The gap in r²SCAN+rVV10 is typically 20 to 30% too narrow, by our tests.", "With spin–orbit coupling a gap in r²SCAN+rVV10 is usually too narrow, so it needn't be nearer the real one than the gap without."], "caution": "The crystal's structure or ground state is in some doubt; see the notes after the results.", "structure": {"cell": {"a": 9.187, "b": 12.839, "c": 4.231}, "sites": [["Rb", "2a", 0, 0, 0], ["Rb", "4f", 0.25, 0.25, 0.5], ["Pa", "2b", 0.5, 0, 0], ["S", "4h", 0.3048, 0, 0.5], ["S", "4i", 0, 0.302, 0]], "relaxed_in": "r²SCAN+rVV10", "starting_structure": "a calculated one from the Open Quantum Materials Database"}, "values": {"r²SCAN_gap_without_the_coupling_eV": 1.78, "r²SCAN_gap_with_the_coupling_eV": 1.52, "valence_top_at": "zone-boundary point k = (0, 1, 0)", "conduction_bottom_at": "zone-boundary point k = (0.5, 0.5, 0.5)", "valence_spin_splitting_meV": 0, "valence_spin_splitting_coefficient_α_eV_Å": 0, "conduction_spin_splitting_meV": 0, "conduction_spin_splitting_coefficient_α_eV_Å": 0}, "ground_state": {"method": "r²SCAN+rVV10", "program": "dft", "energy_above_hull_meV_per_atom": 43, "magnetic_order": "none"}, "notes_on_the_results": {"notes": ["Without the coupling, the conduction edge at the zone-boundary point k = (0.5, 0.5, 0.5) has three levels within 234 meV. With it, the second pair of levels there lies 439 meV higher than the first, and the third 677 meV higher. The closest fit to one threefold level has a split-off energy of 528 meV. That doesn't count as a value, since they may be unrelated f levels of Pa.", "Without the coupling, the valence edge isn't a threefold level that lies clear of the other bands, so it gets no split-off energy.", "The remaining notes are on the crystal's structure and ground state.", "The crystal lies 43 meV per atom above another structure of this formula, one built by analogy with a form of Rb₃US₄, in space group P2/c."]}, "run_times": {"this_property": ["r²SCAN single point, 2 runs (8 atoms): 8 s (40 k-points) and 12 s (144 k-points) on 4 vCPUs (Intel Xeon).", "r²SCAN single point with band energies, 2 runs (8 atoms, 40 k-points): 11 s (bands at 34 k-points) and 20 s (bands at 73 k-points) on 4 vCPUs (Intel Xeon).", "r²SCAN+SOC single point with band energies (8 atoms, 40 k-points, with a search for the band edges over many further k-points): 19 s on 16 vCPUs (Intel Xeon).", "Together these used 8.5 vCPU-minutes."]}}